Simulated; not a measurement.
{"material": "amorphous Ba₂Nd₂O₅ on 4H-SiC", "family": "amorphous insulators on GaN and silicon carbide", "design": {"channel": "4H-SiC", "host": "Nd", "guest": "Ba", "share": 0.5, "nitrogen": 0}, "what": "one periodic stack of amorphous Ba₂Nd₂O₅ and 4H-SiC(0001), with two interfaces", "formula": "Ba18Nd18C120H24O57Si120", "method": "Quenched from the melt with the learned potential PET-MAD, and partly relaxed in r²SCAN (our DFT code) with the channel's inner planes held. The barriers use this stack's line-up, HSE06 edges for the channel, and dielectric-dependent PBE0 edges for the vibrating glass. The channel is two mirrored halves, whose backs are capped with hydrogen and face each other across a gap.", "check_against_measurements": {"summary": "Barriers for holes were compared with 18 photoemission values from three groups, mostly of simple oxides on GaN. A change of insulator within one group's values was 0.63 eV off, against 1.03 eV for predicting no change, but among the metal oxides alone it was hardly better than predicting no change. Barriers for electrons failed the same check (1.6 eV off, no better than no change), and oxynitrides, the interface's own dipole and the other properties are unchecked.", "properties": {"barrier for holes": {"bar": "missed, with an error in a change of 0.63 eV, where 0.5 was allowed and predicting no change gives 1.03", "least_change_taken_as_resolved": "0.65 eV"}}, "failed": {"barrier for electrons": "an error in a change of 1.63 eV, against a bar of 0.50 and 1.60 for predicting no change"}}, "known_limit": "Against 12 measured cases on GaN and SiC, ten of this method's conduction edges were within about 0.8 eV, as often high as low. MgO's was about 3 eV too low, and that of an oxide of Al and Ti 1.5 eV too high. So a change in the barrier for electrons between insulators was no better than predicting none. Where our DFT code holds a lanthanide's 4f shell in the core, it uses pslibrary's PAW files with an added f projector. That projector was set by agreement with VASP, so a repeat in VASP isn't wholly independent.", "caveats": ["The learned potential treated Nd as La. DFT has Nd with its 4f shell in the core, so the edges leave out any 4f levels.", "By our own rule, a cell is partly crystallised if its cations' strongest Bragg peak is over half a perfect crystal's. Glassy ones have 0.15 to 0.4 of it, and some lie between.", "The hybrid's gaps of these glasses can miss those of real films by about 2 eV either way. Silica's is 9.9 eV against a measured 8.9 (Afanas'ev and Stesmans, 2000), and MgO's barriers on GaN are 2.3 eV for holes and 0.1 for electrons, against a measured 1.2 and 2.8 (Supardan and colleagues, 2019)."], "quench_ps": 13.8, "partly_crystallised": false, "strongest_bragg_peak_of_the_cations": 0.214, "barriers_ev": {"electrons": 0.328, "holes": 0.672}, "r2scan_gap_at_one_k_point_ev": 1.159, "largest_force_left_ev_angstrom": 0.243, "structure_from_learned_potential": {"lattice_angstrom": [[9.228, 5.328, 0.0], [-9.228, 5.328, 0.0], [0.0, 0.0, 49.131]], "sites_fractional": [["Si", 0.9995, 0.5007, 0.5506], ["Si", 0.1681, 0.8353, 0.5598], ["Si", 0.0019, 0.9975, 0.5597], ["Si", 0.1683, 0.3328, 0.5589], ["Si", 0.3277, 0.6599, 0.5596], ["Si", 0.3322, 0.1659, 0.5472], ["Si", 0.4948, 0.4969, 0.5591], ["Si", 0.6622, 0.8317, 0.5605], ["Si", 0.5025, 0.0084, 0.5583], ["Si", 0.667, 0.3322, 0.5596], ["Si", 0.8334, 0.6687, 0.5607], ["Si", 0.8322, 0.1699, 0.5593], ["C", 0.1667, 0.6684, 0.5453], ["C", 0.3322, 0.9981, 0.5442], ["C", 0.1642, 0.1659, 0.5446], ["C", 0.3314, 0.4983, 0.5451], ["C", 0.4958, 0.8332, 0.547], ["C", 0.5018, 0.3337, 0.5449], ["C", 0.6647, 0.6655, 0.5467], ["C", 0.8331, 0.0003, 0.5472], ["C", 0.6689, 0.1699, 0.5449], ["C", 0.8313, 0.5004, 0.5459], ["C", 0.0005, 0.8321, 0.5461], ["C", 0.0012, 0.3333, 0.5454], ["Si", 0.1672, 0.6675, 0.5062], ["Si", 0.333, 0.9984, 0.5055], ["Si", 0.165, 0.1664, 0.5057], ["Si", 0.3335, 0.5004, 0.5069], ["Si", 0.4999, 0.8331, 0.5076], ["Si", 0.5016, 0.3346, 0.5058], ["Si", 0.6664, 0.6675, 0.5076], ["Si", 0.8323, 0.9991, 0.5078], ["Si", 0.6673, 0.1669, 0.5067], ["Si", 0.8325, 0.5002, 0.5064], ["Si", 0.9994, 0.8329, 0.5074], ["Si", 0.0002, 0.3328, 0.5061], ["C", 0.1667, 0.5, 0.4938], ["C", 0.3333, 0.8333, 0.4938], ["C", 0.1667, 1.0, 0.4938], ["C", 0.3333, 0.3333, 0.4938], ["C", 0.5, 0.6667, 0.4938], ["C", 0.5, 0.1667, 0.4938], ["C", 0.6667, 0.5, 0.4938], ["C", 0.8333, 0.8333, 0.4938], ["C", 0.6667, 1.0, 0.4938], ["C", 0.8333, 0.3333, 0.4938], ["C", 0.0, 0.6667, 0.4938], ["C", 0.0, 0.1667, 0.4938], ["Si", 0.1667, 0.5, 0.4553], ["Si", 0.3333, 0.8333, 0.4553], ["Si", 0.1667, 1.0, 0.4553], ["Si", 0.3333, 0.3333, 0.4553], ["Si", 0.5, 0.6667, 0.4553], ["Si", 0.5, 0.1667, 0.4553], ["Si", 0.6667, 0.5, 0.4553], ["Si", 0.8333, 0.8333, 0.4553], ["Si", 0.6667, 1.0, 0.4553], ["Si", 0.8333, 0.3333, 0.4553], ["Si", 0.0, 0.6667, 0.4553], ["Si", 0.0, 0.1667, 0.4553], ["C", 0.1667, 0.6667, 0.4424], ["C", 0.3333, 0.0, 0.4424], ["C", 0.1667, 0.1667, 0.4424], ["C", 0.3333, 0.5, 0.4424], ["C", 0.5, 0.8333, 0.4424], ["C", 0.5, 0.3333, 0.4424], ["C", 0.6667, 0.6667, 0.4424], ["C", 0.8333, 0.0, 0.4424], ["C", 0.6667, 0.1667, 0.4424], ["C", 0.8333, 0.5, 0.4424], ["C", 0.0, 0.8333, 0.4424], ["C", 0.0, 0.3333, 0.4424], ["Si", 0.1667, 0.6667, 0.404], ["Si", 0.3333, 0.0, 0.404], ["Si", 0.1667, 0.1667, 0.404], ["Si", 0.3333, 0.5, 0.404], ["Si", 0.5, 0.8333, 0.404], ["Si", 0.5, 0.3333, 0.404], ["Si", 0.6667, 0.6667, 0.404], ["Si", 0.8333, 0.0, 0.404], ["Si", 0.6667, 0.1667, 0.404], ["Si", 0.8333, 0.5, 0.404], ["Si", 0.0, 0.8333, 0.404], ["Si", 0.0, 0.3333, 0.404], ["C", 1.0, 0.5, 0.3913], ["C", 0.1667, 0.8333, 0.3913], ["C", 0.0, 0.0, 0.3913], ["C", 0.1667, 0.3333, 0.3913], ["C", 0.3333, 0.6667, 0.3913], ["C", 0.3333, 0.1667, 0.3913], ["C", 0.5, 0.5, 0.3913], ["C", 0.6667, 0.8333, 0.3913], ["C", 0.5, 1.0, 0.3913], ["C", 0.6667, 0.3333, 0.3913], ["C", 0.8333, 0.6667, 0.3913], ["C", 0.8333, 0.1667, 0.3913], ["Si", 1.0, 0.5, 0.3528], ["Si", 0.1667, 0.8333, 0.3528], ["Si", 0.0, 0.0, 0.3528], ["Si", 0.1667, 0.3333, 0.3528], ["Si", 0.3333, 0.6667, 0.3528], ["Si", 0.3333, 0.1667, 0.3528], ["Si", 0.5, 0.5, 0.3528], ["Si", 0.6667, 0.8333, 0.3528], ["Si", 0.5, 1.0, 0.3528], ["Si", 0.6667, 0.3333, 0.3528], ["Si", 0.8333, 0.6667, 0.3528], ["Si", 0.8333, 0.1667, 0.3528], ["C", 0.1667, 0.6667, 0.34], ["C", 0.3333, 0.0, 0.34], ["C", 0.1667, 0.1667, 0.34], ["C", 0.3333, 0.5, 0.34], ["C", 0.5, 0.8333, 0.34], ["C", 0.5, 0.3333, 0.34], ["C", 0.6667, 0.6667, 0.34], ["C", 0.8333, 0.0, 0.34], ["C", 0.6667, 0.1667, 0.34], ["C", 0.8333, 0.5, 0.34], ["C", 0.0, 0.8333, 0.34], ["C", 0.0, 0.3333, 0.34], ["H", 0.1667, 0.6667, 0.3182], ["H", 0.3333, 0.0, 0.3182], ["H", 0.1667, 0.1667, 0.3182], ["H", 0.3333, 0.5, 0.3182], ["H", 0.5, 0.8333, 0.3182], ["H", 0.5, 0.3333, 0.3182], ["H", 0.6667, 0.6667, 0.3182], ["H", 0.8333, 0.0, 0.3182], ["H", 0.6667, 0.1667, 0.3182], ["H", 0.8333, 0.5, 0.3182], ["H", 0.0, 0.8333, 0.3182], ["H", 0.0, 0.3333, 0.3182], ["Si", 0.9983, 0.4978, 0.9983], ["Si", 0.1681, 0.8323, 0.9992], ["Si", 0.9986, 0.9973, 0.9994], ["Si", 0.1651, 0.3349, 0.9991], ["Si", 0.3359, 0.6674, 0.0082], ["Si", 0.3322, 0.1695, 0.9987], ["Si", 0.4998, 0.5, 0.998], ["Si", 0.672, 0.8331, 0.998], ["Si", 0.4994, 0.9993, 0.9981], ["Si", 0.6637, 0.3363, 0.9973], ["Si", 0.8316, 0.6644, 0.0114], ["Si", 0.8348, 0.1648, 0.9969], ["C", 0.1661, 0.6653, 0.0126], ["C", 0.3327, 0.0002, 0.0118], ["C", 0.1646, 0.1667, 0.0121], ["C", 0.3343, 0.4991, 0.013], ["C", 0.5045, 0.835, 0.0123], ["C", 0.4994, 0.3349, 0.012], ["C", 0.6645, 0.6655, 0.0132], ["C", 0.8336, 0.9993, 0.0121], ["C", 0.667, 0.1681, 0.0103], ["C", 0.8332, 0.4972, 0.0129], ["C", 0.0018, 0.8325, 0.0134], ["C", 0.9983, 0.3332, 0.0119], ["Si", 0.1661, 0.6663, 0.0518], ["Si", 0.3339, 0.0009, 0.0506], ["Si", 0.1659, 0.1669, 0.0507], ["Si", 0.3331, 0.4983, 0.0519], ["Si", 0.502, 0.8352, 0.0516], ["Si", 0.4997, 0.333, 0.0505], ["Si", 0.6651, 0.6665, 0.0521], ["Si", 0.8336, 0.0009, 0.0506], ["Si", 0.6664, 0.1671, 0.0498], ["Si", 0.8328, 0.4973, 0.052], ["Si", 0.0019, 0.8352, 0.0523], ["Si", 0.9992, 0.3325, 0.0505], ["C", 0.1667, 0.5, 0.0639], ["C", 0.3333, 0.8333, 0.0639], ["C", 0.1667, 1.0, 0.0639], ["C", 0.3333, 0.3333, 0.0639], ["C", 0.5, 0.6667, 0.0639], ["C", 0.5, 0.1667, 0.0639], ["C", 0.6667, 0.5, 0.0639], ["C", 0.8333, 0.8333, 0.0639], ["C", 0.6667, 1.0, 0.0639], ["C", 0.8333, 0.3333, 0.0639], ["C", 0.0, 0.6667, 0.0639], ["C", 0.0, 0.1667, 0.0639], ["Si", 0.1667, 0.5, 0.1025], ["Si", 0.3333, 0.8333, 0.1025], ["Si", 0.1667, 1.0, 0.1025], ["Si", 0.3333, 0.3333, 0.1025], ["Si", 0.5, 0.6667, 0.1025], ["Si", 0.5, 0.1667, 0.1025], ["Si", 0.6667, 0.5, 0.1025], ["Si", 0.8333, 0.8333, 0.1025], ["Si", 0.6667, 1.0, 0.1025], ["Si", 0.8333, 0.3333, 0.1025], ["Si", 0.0, 0.6667, 0.1025], ["Si", 0.0, 0.1667, 0.1025], ["C", 0.1667, 0.6667, 0.1153], ["C", 0.3333, 0.0, 0.1153], ["C", 0.1667, 0.1667, 0.1153], ["C", 0.3333, 0.5, 0.1153], ["C", 0.5, 0.8333, 0.1153], ["C", 0.5, 0.3333, 0.1153], ["C", 0.6667, 0.6667, 0.1153], ["C", 0.8333, 0.0, 0.1153], ["C", 0.6667, 0.1667, 0.1153], ["C", 0.8333, 0.5, 0.1153], ["C", 0.0, 0.8333, 0.1153], ["C", 0.0, 0.3333, 0.1153], ["Si", 0.1667, 0.6667, 0.1538], ["Si", 0.3333, 0.0, 0.1538], ["Si", 0.1667, 0.1667, 0.1538], ["Si", 0.3333, 0.5, 0.1538], ["Si", 0.5, 0.8333, 0.1538], ["Si", 0.5, 0.3333, 0.1538], ["Si", 0.6667, 0.6667, 0.1538], ["Si", 0.8333, 0.0, 0.1538], ["Si", 0.6667, 0.1667, 0.1538], ["Si", 0.8333, 0.5, 0.1538], ["Si", 0.0, 0.8333, 0.1538], ["Si", 0.0, 0.3333, 0.1538], ["C", 1.0, 0.5, 0.1664], ["C", 0.1667, 0.8333, 0.1664], ["C", 0.0, 0.0, 0.1664], ["C", 0.1667, 0.3333, 0.1664], ["C", 0.3333, 0.6667, 0.1664], ["C", 0.3333, 0.1667, 0.1664], ["C", 0.5, 0.5, 0.1664], ["C", 0.6667, 0.8333, 0.1664], ["C", 0.5, 1.0, 0.1664], ["C", 0.6667, 0.3333, 0.1664], ["C", 0.8333, 0.6667, 0.1664], ["C", 0.8333, 0.1667, 0.1664], ["Si", 1.0, 0.5, 0.205], ["Si", 0.1667, 0.8333, 0.205], ["Si", 0.0, 0.0, 0.205], ["Si", 0.1667, 0.3333, 0.205], ["Si", 0.3333, 0.6667, 0.205], ["Si", 0.3333, 0.1667, 0.205], ["Si", 0.5, 0.5, 0.205], ["Si", 0.6667, 0.8333, 0.205], ["Si", 0.5, 1.0, 0.205], ["Si", 0.6667, 0.3333, 0.205], ["Si", 0.8333, 0.6667, 0.205], ["Si", 0.8333, 0.1667, 0.205], ["C", 0.1667, 0.6667, 0.2178], ["C", 0.3333, 0.0, 0.2178], ["C", 0.1667, 0.1667, 0.2178], ["C", 0.3333, 0.5, 0.2178], ["C", 0.5, 0.8333, 0.2178], ["C", 0.5, 0.3333, 0.2178], ["C", 0.6667, 0.6667, 0.2178], ["C", 0.8333, 0.0, 0.2178], ["C", 0.6667, 0.1667, 0.2178], ["C", 0.8333, 0.5, 0.2178], ["C", 0.0, 0.8333, 0.2178], ["C", 0.0, 0.3333, 0.2178], ["H", 0.1667, 0.6667, 0.2396], ["H", 0.3333, 0.0, 0.2396], ["H", 0.1667, 0.1667, 0.2396], ["H", 0.3333, 0.5, 0.2396], ["H", 0.5, 0.8333, 0.2396], ["H", 0.5, 0.3333, 0.2396], ["H", 0.6667, 0.6667, 0.2396], ["H", 0.8333, 0.0, 0.2396], ["H", 0.6667, 0.1667, 0.2396], ["H", 0.8333, 0.5, 0.2396], ["H", 0.0, 0.8333, 0.2396], ["H", 0.0, 0.3333, 0.2396], ["Ba", 0.0292, 0.7488, 0.6327], ["O", 0.0199, 0.0033, 0.5923], ["O", 0.3998, 0.192, 0.8376], ["O", 0.5017, 0.0377, 0.5904], ["O", 0.517, 0.713, 0.715], ["O", 0.675, 0.3662, 0.9648], ["Ba", 0.8162, 0.3175, 0.9275], ["Ba", 0.4497, 0.1044, 0.6885], ["O", 0.2791, 0.0886, 0.7795], ["O", 0.9725, 0.1466, 0.7145], ["O", 0.6171, 0.4547, 0.7954], ["O", 0.6642, 0.3393, 0.5922], ["O", 0.2934, 0.8792, 0.6553], ["O", 0.0018, 0.4972, 0.6531], ["O", 0.2696, 0.2893, 0.6509], ["Nd", 0.7541, 0.2801, 0.6318], ["O", 0.1603, 0.3146, 0.5912], ["O", 0.1739, 0.3521, 0.9664], ["Ba", 0.6354, 0.9248, 0.9244], ["Ba", 0.4353, 0.4455, 0.6959], ["Ba", 0.6748, 0.6643, 0.7621], ["Nd", 0.308, 0.7073, 0.6845], ["O", 0.2901, 0.4698, 0.8303], ["Ba", 0.8782, 0.6929, 0.9487], ["O", 0.8375, 0.191, 0.592], ["Nd", 0.3266, 0.9991, 0.9354], ["O", 0.2454, 0.1472, 0.9083], ["O", 0.5248, 0.8076, 0.7826], ["O", 0.0836, 0.4324, 0.9034], ["Nd", 0.8515, 0.8256, 0.8781], ["Nd", 0.0723, 0.1572, 0.9354], ["O", 0.2569, 0.1588, 0.7116], ["O", 0.6486, 0.1619, 0.7912], ["O", 0.2014, 0.4891, 0.7053], ["Ba", 0.5055, 0.7234, 0.8435], ["Ba", 0.6921, 0.3349, 0.8305], ["O", 0.8722, 0.6006, 0.902], ["O", 0.9302, 0.4637, 0.7423], ["Ba", 0.7136, 0.9589, 0.6953], ["Nd", 0.0888, 0.1096, 0.6765], ["Ba", 0.7879, 0.019, 0.7942], ["Nd", 0.1288, 0.153, 0.7503], ["Nd", 0.0667, 0.6271, 0.8772], ["O", 0.1557, 0.8163, 0.9665], ["Nd", 0.4354, 0.8521, 0.6203], ["Nd", 0.3514, 0.6593, 0.7502], ["Ba", 0.2428, 0.5964, 0.9405], ["Nd", 0.9555, 0.3553, 0.6994], ["O", 0.2666, 0.797, 0.9049], ["Ba", 0.629, 0.6057, 0.6282], ["O", 0.5769, 0.3057, 0.6506], ["O", 0.8009, 0.8691, 0.8354], ["O", 0.1939, 0.8443, 0.592], ["O", 0.6199, 0.7229, 0.8917], ["Nd", 0.4112, 0.9569, 0.7945], ["O", 0.4988, 0.5143, 0.9657], ["Nd", 0.1127, 0.4525, 0.8016], ["O", 0.0852, 0.8454, 0.8602], ["O", 0.2743, 0.4189, 0.7671], ["O", 0.8457, 0.1611, 0.964], ["O", 0.8986, 0.0431, 0.9015], ["O", 0.4262, 0.9147, 0.8391], ["O", 0.6758, 0.8199, 0.9659], ["Ba", 0.3744, 0.2052, 0.6126], ["O", 0.6177, 0.4611, 0.7306], ["O", 0.9382, 0.9025, 0.7639], ["O", 0.329, 0.1744, 0.9658], ["O", 0.9981, 0.9738, 0.9667], ["O", 0.8969, 0.8922, 0.6562], ["O", 0.6532, 0.8305, 0.594], ["O", 0.4896, 0.9787, 0.9654], ["O", 0.8356, 0.6652, 0.5933], ["O", 0.9948, 0.5104, 0.9657], ["Ba", 0.0629, 0.7466, 0.7454], ["Nd", 0.6888, 0.3199, 0.7502], ["O", 0.4755, 0.4695, 0.5913], ["O", 0.6463, 0.0217, 0.6458], ["Nd", 0.367, 0.324, 0.8031], ["Ba", 0.0839, 0.2737, 0.8646], ["Ba", 0.0561, 0.9345, 0.8126], ["O", 0.0615, 0.1992, 0.8033], ["O", 0.9667, 0.2172, 0.6544], ["O", 0.2003, 0.7045, 0.7841], ["O", 0.4069, 0.6381, 0.6489], ["Ba", 0.4968, 0.3789, 0.9252], ["O", 0.3043, 0.6393, 0.5922], ["O", 0.3034, 0.8233, 0.7238], ["O", 0.5321, 0.1395, 0.9068], ["Nd", 0.3439, 0.0219, 0.8702], ["Nd", 0.854, 0.0174, 0.6214], ["Nd", 0.1813, 0.4322, 0.6311], ["O", 0.978, 0.4341, 0.8408], ["O", 0.6989, 0.1904, 0.7115]]}, "structure_after_r2scan": {"lattice_angstrom": [[9.228, 5.328, 0.0], [-9.228, 5.328, 0.0], [0.0, 0.0, 49.131]], "sites_fractional": [["Si", 0.0005, 0.5008, 0.5509], ["Si", 0.1682, 0.836, 0.5596], ["Si", 0.0033, 0.9976, 0.5593], ["Si", 0.1683, 0.3338, 0.5592], ["Si", 0.3309, 0.6619, 0.5602], ["Si", 0.333, 0.1662, 0.5482], ["Si", 0.4943, 0.4961, 0.5595], ["Si", 0.6677, 0.8341, 0.5609], ["Si", 0.5036, 0.0065, 0.5586], ["Si", 0.6691, 0.3323, 0.5595], ["Si", 0.8369, 0.6693, 0.5606], ["Si", 0.8326, 0.1684, 0.5593], ["C", 0.1682, 0.6684, 0.5456], ["C", 0.3341, 0.9993, 0.5443], ["C", 0.1658, 0.1671, 0.5446], ["C", 0.3322, 0.4992, 0.5453], ["C", 0.4991, 0.8334, 0.5471], ["C", 0.5025, 0.3338, 0.545], ["C", 0.666, 0.665, 0.5473], ["C", 0.8353, 0.0009, 0.5467], ["C", 0.6692, 0.169, 0.5449], ["C", 0.8328, 0.5006, 0.5456], ["C", 0.0013, 0.8324, 0.5455], ["C", 0.001, 0.3332, 0.5453], ["Si", 0.1672, 0.6674, 0.5065], ["Si", 0.3331, 0.9989, 0.5058], ["Si", 0.1655, 0.1667, 0.5059], ["Si", 0.3336, 0.5006, 0.5072], ["Si", 0.5006, 0.833, 0.5079], ["Si", 0.5014, 0.3341, 0.5061], ["Si", 0.6665, 0.6674, 0.5081], ["Si", 0.8325, 0.999, 0.5078], ["Si", 0.6673, 0.1667, 0.507], ["Si", 0.8328, 0.5001, 0.5065], ["Si", 0.9994, 0.8328, 0.5074], ["Si", 0.0002, 0.333, 0.5063], ["C", 0.1667, 0.5, 0.4938], ["C", 0.3333, 0.8333, 0.4938], ["C", 0.1667, 1.0, 0.4938], ["C", 0.3333, 0.3333, 0.4938], ["C", 0.5, 0.6667, 0.4938], ["C", 0.5, 0.1667, 0.4938], ["C", 0.6667, 0.5, 0.4938], ["C", 0.8333, 0.8333, 0.4938], ["C", 0.6667, 1.0, 0.4938], ["C", 0.8333, 0.3333, 0.4938], ["C", 0.0, 0.6667, 0.4938], ["C", 0.0, 0.1667, 0.4938], ["Si", 0.1667, 0.5, 0.4553], ["Si", 0.3333, 0.8333, 0.4553], ["Si", 0.1667, 1.0, 0.4553], ["Si", 0.3333, 0.3333, 0.4553], ["Si", 0.5, 0.6667, 0.4553], ["Si", 0.5, 0.1667, 0.4553], ["Si", 0.6667, 0.5, 0.4553], ["Si", 0.8333, 0.8333, 0.4553], ["Si", 0.6667, 1.0, 0.4553], ["Si", 0.8333, 0.3333, 0.4553], ["Si", 0.0, 0.6667, 0.4553], ["Si", 0.0, 0.1667, 0.4553], ["C", 0.1667, 0.6667, 0.4424], ["C", 0.3333, 0.0, 0.4424], ["C", 0.1667, 0.1667, 0.4424], ["C", 0.3333, 0.5, 0.4424], ["C", 0.5, 0.8333, 0.4424], ["C", 0.5, 0.3333, 0.4424], ["C", 0.6667, 0.6667, 0.4424], ["C", 0.8333, 0.0, 0.4424], ["C", 0.6667, 0.1667, 0.4424], ["C", 0.8333, 0.5, 0.4424], ["C", 0.0, 0.8333, 0.4424], ["C", 0.0, 0.3333, 0.4424], ["Si", 0.1667, 0.6667, 0.404], ["Si", 0.3333, 0.0, 0.404], ["Si", 0.1667, 0.1667, 0.404], ["Si", 0.3333, 0.5, 0.404], ["Si", 0.5, 0.8333, 0.404], ["Si", 0.5, 0.3333, 0.404], ["Si", 0.6667, 0.6667, 0.404], ["Si", 0.8333, 0.0, 0.404], ["Si", 0.6667, 0.1667, 0.404], ["Si", 0.8333, 0.5, 0.404], ["Si", 0.0, 0.8333, 0.404], ["Si", 0.0, 0.3333, 0.404], ["C", 1.0, 0.5, 0.3913], ["C", 0.1667, 0.8333, 0.3913], ["C", 0.0, 0.0, 0.3913], ["C", 0.1667, 0.3333, 0.3913], ["C", 0.3333, 0.6667, 0.3913], ["C", 0.3333, 0.1667, 0.3913], ["C", 0.5, 0.5, 0.3913], ["C", 0.6667, 0.8333, 0.3913], ["C", 0.5, 1.0, 0.3913], ["C", 0.6667, 0.3333, 0.3913], ["C", 0.8333, 0.6667, 0.3913], ["C", 0.8333, 0.1667, 0.3913], ["Si", 1.0, 0.5, 0.3528], ["Si", 0.1667, 0.8333, 0.3528], ["Si", 0.0, 0.0, 0.3528], ["Si", 0.1667, 0.3333, 0.3528], ["Si", 0.3333, 0.6667, 0.3528], ["Si", 0.3333, 0.1667, 0.3528], ["Si", 0.5, 0.5, 0.3528], ["Si", 0.6667, 0.8333, 0.3528], ["Si", 0.5, 1.0, 0.3528], ["Si", 0.6667, 0.3333, 0.3528], ["Si", 0.8333, 0.6667, 0.3528], ["Si", 0.8333, 0.1667, 0.3528], ["C", 0.1667, 0.6667, 0.34], ["C", 0.3333, 0.0, 0.34], ["C", 0.1667, 0.1667, 0.34], ["C", 0.3333, 0.5, 0.34], ["C", 0.5, 0.8333, 0.34], ["C", 0.5, 0.3333, 0.34], ["C", 0.6667, 0.6667, 0.34], ["C", 0.8333, 0.0, 0.34], ["C", 0.6667, 0.1667, 0.34], ["C", 0.8333, 0.5, 0.34], ["C", 0.0, 0.8333, 0.34], ["C", 0.0, 0.3333, 0.34], ["H", 0.1667, 0.6667, 0.3182], ["H", 0.3333, 0.0, 0.3182], ["H", 0.1667, 0.1667, 0.3182], ["H", 0.3333, 0.5, 0.3182], ["H", 0.5, 0.8333, 0.3182], ["H", 0.5, 0.3333, 0.3182], ["H", 0.6667, 0.6667, 0.3182], ["H", 0.8333, 0.0, 0.3182], ["H", 0.6667, 0.1667, 0.3182], ["H", 0.8333, 0.5, 0.3182], ["H", 0.0, 0.8333, 0.3182], ["H", 0.0, 0.3333, 0.3182], ["Si", 0.9977, 0.497, 0.9984], ["Si", 0.1672, 0.8314, 0.9988], ["Si", 0.9977, 0.9967, 0.9993], ["Si", 0.1655, 0.3357, 0.9984], ["Si", 0.3358, 0.6672, 0.0079], ["Si", 0.3318, 0.1687, 0.9985], ["Si", 0.5023, 0.5005, 0.9979], ["Si", 0.6708, 0.8344, 0.9979], ["Si", 0.4973, 0.9989, 0.9977], ["Si", 0.6634, 0.3354, 0.9973], ["Si", 0.8332, 0.6649, 0.0098], ["Si", 0.8352, 0.1653, 0.9968], ["C", 0.166, 0.6648, 0.0126], ["C", 0.3319, 0.9999, 0.0119], ["C", 0.1644, 0.1669, 0.0117], ["C", 0.335, 0.4993, 0.0125], ["C", 0.5035, 0.8351, 0.0123], ["C", 0.499, 0.334, 0.012], ["C", 0.6664, 0.6668, 0.013], ["C", 0.8332, 0.9997, 0.0121], ["C", 0.6667, 0.1672, 0.0102], ["C", 0.8328, 0.4973, 0.013], ["C", 0.002, 0.8327, 0.0133], ["C", 0.9988, 0.3329, 0.0119], ["Si", 0.1662, 0.6661, 0.0517], ["Si", 0.3336, 0.0007, 0.0503], ["Si", 0.1655, 0.1669, 0.0503], ["Si", 0.3332, 0.4983, 0.0516], ["Si", 0.5018, 0.8352, 0.0515], ["Si", 0.4997, 0.3328, 0.0503], ["Si", 0.6657, 0.6667, 0.0518], ["Si", 0.8335, 0.0008, 0.0504], ["Si", 0.6661, 0.1669, 0.0496], ["Si", 0.8326, 0.4974, 0.0518], ["Si", 0.0016, 0.835, 0.0521], ["Si", 0.9993, 0.3323, 0.0503], ["C", 0.1667, 0.5, 0.0639], ["C", 0.3333, 0.8333, 0.0639], ["C", 0.1667, 1.0, 0.0639], ["C", 0.3333, 0.3333, 0.0639], ["C", 0.5, 0.6667, 0.0639], ["C", 0.5, 0.1667, 0.0639], ["C", 0.6667, 0.5, 0.0639], ["C", 0.8333, 0.8333, 0.0639], ["C", 0.6667, 1.0, 0.0639], ["C", 0.8333, 0.3333, 0.0639], ["C", 0.0, 0.6667, 0.0639], ["C", 0.0, 0.1667, 0.0639], ["Si", 0.1667, 0.5, 0.1025], ["Si", 0.3333, 0.8333, 0.1025], ["Si", 0.1667, 1.0, 0.1025], ["Si", 0.3333, 0.3333, 0.1025], ["Si", 0.5, 0.6667, 0.1025], ["Si", 0.5, 0.1667, 0.1025], ["Si", 0.6667, 0.5, 0.1025], ["Si", 0.8333, 0.8333, 0.1025], ["Si", 0.6667, 1.0, 0.1025], ["Si", 0.8333, 0.3333, 0.1025], ["Si", 0.0, 0.6667, 0.1025], ["Si", 0.0, 0.1667, 0.1025], ["C", 0.1667, 0.6667, 0.1153], ["C", 0.3333, 0.0, 0.1153], ["C", 0.1667, 0.1667, 0.1153], ["C", 0.3333, 0.5, 0.1153], ["C", 0.5, 0.8333, 0.1153], ["C", 0.5, 0.3333, 0.1153], ["C", 0.6667, 0.6667, 0.1153], ["C", 0.8333, 0.0, 0.1153], ["C", 0.6667, 0.1667, 0.1153], ["C", 0.8333, 0.5, 0.1153], ["C", 0.0, 0.8333, 0.1153], ["C", 0.0, 0.3333, 0.1153], ["Si", 0.1667, 0.6667, 0.1538], ["Si", 0.3333, 0.0, 0.1538], ["Si", 0.1667, 0.1667, 0.1538], ["Si", 0.3333, 0.5, 0.1538], ["Si", 0.5, 0.8333, 0.1538], ["Si", 0.5, 0.3333, 0.1538], ["Si", 0.6667, 0.6667, 0.1538], ["Si", 0.8333, 0.0, 0.1538], ["Si", 0.6667, 0.1667, 0.1538], ["Si", 0.8333, 0.5, 0.1538], ["Si", 0.0, 0.8333, 0.1538], ["Si", 0.0, 0.3333, 0.1538], ["C", 1.0, 0.5, 0.1664], ["C", 0.1667, 0.8333, 0.1664], ["C", 0.0, 0.0, 0.1664], ["C", 0.1667, 0.3333, 0.1664], ["C", 0.3333, 0.6667, 0.1664], ["C", 0.3333, 0.1667, 0.1664], ["C", 0.5, 0.5, 0.1664], ["C", 0.6667, 0.8333, 0.1664], ["C", 0.5, 1.0, 0.1664], ["C", 0.6667, 0.3333, 0.1664], ["C", 0.8333, 0.6667, 0.1664], ["C", 0.8333, 0.1667, 0.1664], ["Si", 1.0, 0.5, 0.205], ["Si", 0.1667, 0.8333, 0.205], ["Si", 0.0, 0.0, 0.205], ["Si", 0.1667, 0.3333, 0.205], ["Si", 0.3333, 0.6667, 0.205], ["Si", 0.3333, 0.1667, 0.205], ["Si", 0.5, 0.5, 0.205], ["Si", 0.6667, 0.8333, 0.205], ["Si", 0.5, 1.0, 0.205], ["Si", 0.6667, 0.3333, 0.205], ["Si", 0.8333, 0.6667, 0.205], ["Si", 0.8333, 0.1667, 0.205], ["C", 0.1667, 0.6667, 0.2178], ["C", 0.3333, 0.0, 0.2178], ["C", 0.1667, 0.1667, 0.2178], ["C", 0.3333, 0.5, 0.2178], ["C", 0.5, 0.8333, 0.2178], ["C", 0.5, 0.3333, 0.2178], ["C", 0.6667, 0.6667, 0.2178], ["C", 0.8333, 0.0, 0.2178], ["C", 0.6667, 0.1667, 0.2178], ["C", 0.8333, 0.5, 0.2178], ["C", 0.0, 0.8333, 0.2178], ["C", 0.0, 0.3333, 0.2178], ["H", 0.1667, 0.6667, 0.2396], ["H", 0.3333, 0.0, 0.2396], ["H", 0.1667, 0.1667, 0.2396], ["H", 0.3333, 0.5, 0.2396], ["H", 0.5, 0.8333, 0.2396], ["H", 0.5, 0.3333, 0.2396], ["H", 0.6667, 0.6667, 0.2396], ["H", 0.8333, 0.0, 0.2396], ["H", 0.6667, 0.1667, 0.2396], ["H", 0.8333, 0.5, 0.2396], ["H", 0.0, 0.8333, 0.2396], ["H", 0.0, 0.3333, 0.2396], ["Ba", 0.048, 0.7604, 0.6336], ["O", 0.0234, 0.0034, 0.5916], ["O", 0.3641, 0.2337, 0.8445], ["O", 0.503, 0.0295, 0.5909], ["O", 0.526, 0.7253, 0.7154], ["O", 0.6736, 0.3634, 0.9649], ["Ba", 0.8237, 0.3278, 0.9282], ["Ba", 0.4537, 0.0969, 0.687], ["O", 0.2997, 0.1314, 0.7816], ["O", 0.9923, 0.1786, 0.7143], ["O", 0.6137, 0.4904, 0.8041], ["O", 0.668, 0.3413, 0.5921], ["O", 0.3213, 0.8642, 0.6543], ["O", 0.9478, 0.4877, 0.653], ["O", 0.3024, 0.3028, 0.6492], ["Nd", 0.7676, 0.2807, 0.6309], ["O", 0.157, 0.3174, 0.5915], ["O", 0.1766, 0.3553, 0.9656], ["Ba", 0.6359, 0.9449, 0.9236], ["Ba", 0.4675, 0.4589, 0.6986], ["Ba", 0.6884, 0.6814, 0.7675], ["Nd", 0.3471, 0.7104, 0.685], ["O", 0.2988, 0.5174, 0.8293], ["Ba", 0.8276, 0.6943, 0.9473], ["O", 0.8376, 0.184, 0.592], ["Nd", 0.3152, 0.9916, 0.9357], ["O", 0.2334, 0.1319, 0.9106], ["O", 0.5415, 0.8509, 0.7825], ["O", 0.0782, 0.459, 0.9029], ["Nd", 0.8606, 0.8631, 0.8766], ["Nd", 0.0677, 0.1541, 0.937], ["O", 0.2803, 0.1853, 0.7125], ["O", 0.6584, 0.1958, 0.7864], ["O", 0.2091, 0.4717, 0.689], ["Ba", 0.5172, 0.7732, 0.8422], ["Ba", 0.6781, 0.3362, 0.8313], ["O", 0.8638, 0.6324, 0.9011], ["O", 0.9597, 0.4782, 0.7384], ["Ba", 0.7429, 0.974, 0.6956], ["Nd", 0.1164, 0.1569, 0.6775], ["Ba", 0.8071, 0.0584, 0.7914], ["Nd", 0.1503, 0.186, 0.7501], ["Nd", 0.0542, 0.6488, 0.8775], ["O", 0.154, 0.8132, 0.9663], ["Nd", 0.4718, 0.8517, 0.6209], ["Nd", 0.3743, 0.6952, 0.7528], ["Ba", 0.2349, 0.6098, 0.9399], ["Nd", 0.9664, 0.3749, 0.6946], ["O", 0.2573, 0.8096, 0.9032], ["Ba", 0.6418, 0.5724, 0.6279], ["O", 0.5757, 0.2856, 0.6493], ["O", 0.817, 0.9161, 0.8346], ["O", 0.1932, 0.8488, 0.5916], ["O", 0.6289, 0.7642, 0.8895], ["Nd", 0.4243, 0.9944, 0.7919], ["O", 0.5128, 0.5193, 0.9657], ["Nd", 0.1221, 0.4894, 0.8016], ["O", 0.0865, 0.8688, 0.86], ["O", 0.2999, 0.4554, 0.7652], ["O", 0.848, 0.1627, 0.9639], ["O", 0.905, 0.067, 0.9023], ["O", 0.4524, 0.9905, 0.8364], ["O", 0.6727, 0.8236, 0.9656], ["Ba", 0.3811, 0.186, 0.6122], ["O", 0.6634, 0.5023, 0.7339], ["O", 0.9613, 0.9413, 0.7638], ["O", 0.3276, 0.1719, 0.9657], ["O", 0.9933, 0.9708, 0.9666], ["O", 0.9483, 0.9368, 0.6586], ["O", 0.6697, 0.8406, 0.5942], ["O", 0.483, 0.9768, 0.9652], ["O", 0.8462, 0.6661, 0.5931], ["O", 0.9933, 0.506, 0.9659], ["Ba", 0.0665, 0.7568, 0.7425], ["Nd", 0.7221, 0.3373, 0.7461], ["O", 0.4705, 0.465, 0.5918], ["O", 0.6747, 0.0257, 0.6462], ["Nd", 0.3666, 0.3598, 0.8059], ["Ba", 0.0997, 0.3136, 0.8634], ["Ba", 0.0735, 0.974, 0.8124], ["O", 0.0795, 0.2449, 0.8013], ["O", 0.9904, 0.2427, 0.6507], ["O", 0.2167, 0.7334, 0.7825], ["O", 0.4475, 0.6507, 0.6477], ["Ba", 0.4829, 0.3594, 0.9258], ["O", 0.3155, 0.647, 0.5929], ["O", 0.299, 0.8142, 0.7223], ["O", 0.5187, 0.1413, 0.9073], ["Nd", 0.333, 0.0463, 0.8702], ["Nd", 0.8768, 0.0301, 0.622], ["Nd", 0.2243, 0.4444, 0.6311], ["O", 0.9845, 0.4678, 0.8401], ["O", 0.7098, 0.203, 0.7092]]}, "definitions": "The barrier for holes is the channel's valence edge less the insulator's, and that for electrons is the insulator's conduction edge less the channel's. By our own rule, the glass's valence edge passes over one filled level for every 20 anions, which in oxides usually puts it 0.2 to 0.7 eV under the highest, and with nitrogen can put it further. Its conduction edge passes over up to as many empty levels that are spread over fewer than ten atoms.", "run_times": ["r²SCAN and HSE06 on the channel's crystal in our DFT code (8 atoms): 8 s on 16 vCPUs (Intel Xeon).", "melt, quench and vibrations of the glass with PET-MAD, 6 runs (90 atoms): 1,084 to 1,585 s each on 4 vCPUs (AMD EPYC).", "r²SCAN relaxation of the glass in our DFT code, 6 runs (90 atoms): 203 to 936 s each on 16 vCPUs (AMD EPYC, Intel Xeon).", "levels of the glass in our DFT code, once with HSE06 and twice with dielectric-dependent PBE0, 6 runs (90 atoms): 260 to 542 s each on 16 vCPUs (AMD EPYC).", "melt and quench of the insulator on the channel with PET-MAD, 10 runs (261 atoms): 776 to 1,365 s each on 16 vCPUs (AMD EPYC, Intel Xeon).", "r²SCAN relaxation of the stack in our DFT code, 10 runs (357 atoms): 245 to 830 s each on 16 vCPUs (AMD EPYC, Intel Xeon)."]}